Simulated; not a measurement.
{"formula": "SrHgPb", "space_group": "P6_3mc", "property": "orbital make-up of the electronic states", "method": {"name": "r²SCAN, with Löwdin's projections of the states", "program": "our DFT code", "known_error": "In our tests on 61 crystals, our DFT code and VASP agreed within 0.05 eV on a centre and 1 point on a share nine times in ten, but another choice of orbitals often changes a share by 10 to 60% of itself, and typically moves a centre by 0.1 eV, or by 0.3 for an early metal's d and 0.7 for a metal's p."}, "notes": ["Our DFT code projects the states on free atoms' orbitals, made orthogonal by Löwdin's method, and our own script averages over energy, so counts and shares are approximate.", "A shell's centre is the mean energy of the middle 80% of its filled states, over all its element's atoms, and its marks are the means around their 10% and 90% points. Its count includes its share of the bonds, so a formally empty shell has one too.", "Energies are from the Fermi level, and states are counted down to −17 eV. A shell may have gaps between its marks, so its centre is a mean and needn't be a level. Weight in a distant band can pull a mark far out, and the centre too.", "Densities of states are of both spins, and are converged to about 5%, except beside narrow peaks and in dips. Those at the Fermi level are averaged over about 0.1 eV, so beside a steep edge they take in its tail.", "The rest of the states lies in shells that aren't named, such as most elements' outer s, or in no orbital, as between the atoms. Most metals' empty p shells aren't projected on, so their neighbours' counts and shares take in part of that weight.", "The empty d shell of Sr is projected on for the shares, and not for the counts.", "The d shell of Sr is wide enough to take in part of the neighbours' states, so its weight at the Fermi level can be too high.", "These states are calculated without spin–orbit coupling, which would split Hg 5d and Pb 6p."], "caution": "The crystal's structure or ground state is in some doubt; see the notes after the results.", "values": {"filled_shells": {"Hg 5d": {"electrons_per_atom": 9.9, "centre_eV": -7.93, "lower_mark_eV": -8.2, "upper_mark_eV": -7.6}, "Pb 6s": {"electrons_per_atom": 1.8, "centre_eV": -9.08, "lower_mark_eV": -10.0, "upper_mark_eV": -5.1}, "Pb 6p": {"electrons_per_atom": 3.8, "centre_eV": -2.22, "lower_mark_eV": -5.7, "upper_mark_eV": -1.0}}, "states_at_the_fermi_level_per_eV_per_atom": 0.12, "mean_states_per_eV_per_atom_in_ranges_from_the_fermi_level": {"−1.5 to 0 eV": 0.37, "−0.3 to 0 eV": 0.072, "0 to 0.3 eV": 0.35, "0 to 1.5 eV": 0.5}, "shares_at_the_fermi_level_percent": {"Pb 6p": 36, "Sr 4d": 27, "Pb 6s": 4, "Hg 5d": 2, "the rest": 31}, "states_at_the_fermi_level_per_eV_per_atom_of_its_element": {"Sr 4d": 0.1, "Hg 5d": 0.007, "Pb 6s": 0.016, "Pb 6p": 0.13}}, "structure": {"cell": {"a": 5.047, "c": 8.3}, "sites": [["Sr", "2a", 0, 0, 0], ["Hg", "2b", "1/3", "2/3", 0.1933], ["Pb", "2b", "1/3", "2/3", 0.7864]], "relaxed_in": "r²SCAN", "starting_structure": "a calculated one from the Materials Project"}, "ground_state": {"method": "r²SCAN", "program": "our DFT code", "energy_above_hull_meV_per_atom": 0, "magnetic_order": "none"}, "notes_on_the_results": {"notes": ["Within 1.5 eV of the Fermi level the density of states, per eV and atom and averaged over about 0.1 eV, is highest (0.88) at −1.25 eV. It stays above half of that from −2.28 to −0.98 eV, which reaches beyond those 1.5 eV. Within 1.5 eV of the Fermi level it is lowest (0.064) at −0.15 eV.", "The remaining notes are on the crystal's structure and ground state.", "Learned potentials relaxed some other structures of this formula and put them higher, and DFT didn't calculate them, so one may still be lower.", "Spin–orbit coupling takes the ground state's density of states at the Fermi level from 0.12 to 0.16 per eV per atom."]}, "run_times": {"this_property": ["Our DFT code, r²SCAN single point with density of states, 2 runs (6 atoms, 320 k-points, 1,800-point k-mesh for the density of states): 42 to 47 s each on 4 vCPUs (AMD EPYC).", "Of these, the runs added for the analysis of the shells (methods run: r²SCAN) used 3.1 vCPU-minutes.", "Of these, the runs added for the analysis of the Fermi level (methods run: r²SCAN) used 2.8 vCPU-minutes.", "A calculation may also rest on runs that weren't added for it."]}}